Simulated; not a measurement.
{"formula": "La4RhAsTe2", "space_group": "P2/m", "property": "orbital make-up of the electronic states", "method": {"name": "r²SCAN+rVV10, with Löwdin's projections of the states", "program": "our DFT code", "known_error": "In our tests on 61 crystals, our DFT code and VASP agreed within 0.05 eV on a centre and 1 point on a share nine times in ten, but another choice of orbitals often changes a share by 10 to 60% of itself, and typically moves a centre by 0.1 eV, or by 0.3 for an early metal's d and 0.7 for a metal's p."}, "notes": ["Our DFT code projects the states on free atoms' orbitals, made orthogonal by Löwdin's method, and our own script averages over energy, so counts and shares are approximate.", "A shell's centre is the mean energy of the middle 80% of its filled states, over all its element's atoms, and its marks are the means around their 10% and 90% points. Its count includes its share of the bonds, so a formally empty shell has one too.", "Energies are from the Fermi level, and states are counted down to −12 eV, or −17 for La 5d, As 4s, As 4p, Te 5s and Te 5p. A shell may have gaps between its marks, so its centre is a mean and needn't be a level. Weight in a distant band can pull a mark far out, and the centre too.", "Densities of states are of both spins, and are converged to about 5%, except beside narrow peaks and in dips. Those at the Fermi level are averaged over about 0.1 eV, so beside a steep edge they take in its tail.", "The rest of the states lies in shells that aren't named, such as most elements' outer s, or in no orbital, as between the atoms. Most metals' empty p shells aren't projected on, so their neighbours' counts and shares take in part of that weight.", "The d shell of La is wide enough to take in part of the neighbours' states, so its weight in the filled states and at the Fermi level can be too high.", "The f shell of La is empty in the free atom, so its count is mixed in from other states, and its weight in the filled states and at the Fermi level depends much on the projection.", "These states are calculated without spin–orbit coupling, which would split Te 5p."], "caution": "The crystal's structure or ground state is in some doubt; see the notes after the results.", "values": {"filled_shells": {"La 5d": {"electrons_per_atom": 2.0, "centre_eV": null, "lower_mark_eV": null, "upper_mark_eV": -0.3}, "La 4f": {"electrons_per_atom": 0.2, "centre_eV": -2.22, "lower_mark_eV": -3.8, "upper_mark_eV": -0.5}, "Rh 4d": {"electrons_per_atom": 8.4, "centre_eV": -2.57, "lower_mark_eV": -3.1, "upper_mark_eV": -2.1}, "As 4s": {"electrons_per_atom": 1.5, "centre_eV": -10.52, "lower_mark_eV": -10.6, "upper_mark_eV": -10.4}, "As 4p": {"electrons_per_atom": 3.8, "centre_eV": -2.53, "lower_mark_eV": -3.5, "upper_mark_eV": -2.0}, "Te 5s": {"electrons_per_atom": 1.6, "centre_eV": -11.72, "lower_mark_eV": -11.9, "upper_mark_eV": -11.4}, "Te 5p": {"electrons_per_atom": 4.5, "centre_eV": -3.43, "lower_mark_eV": -4.3, "upper_mark_eV": -2.1}}, "states_at_the_fermi_level_per_eV_per_atom": 0.71, "mean_states_per_eV_per_atom_in_ranges_from_the_fermi_level": {"−1.5 to 0 eV": 0.18, "−0.3 to 0 eV": 0.56, "0 to 0.3 eV": 0.74, "0 to 1.5 eV": 0.8}, "shares_at_the_fermi_level_percent": {"La 5d": 72, "La 4f": 7, "Rh 4d": 5, "Te 5p": 3, "As 4p": 2, "the rest": 12}, "states_at_the_fermi_level_per_eV_per_atom_of_its_element": {"La 5d": 1.03, "La 4f": 0.094, "Rh 4d": 0.28, "As 4s": 0.003, "As 4p": 0.11, "Te 5s": 0.009, "Te 5p": 0.079}}, "structure": {"cell": {"a": 7.603, "b": 4.369, "c": 7.851, "beta": 107.44}, "sites": [["La", "2m", 0.2412, 0, 0.7894], ["La", "2n", 0.2389, 0.5, 0.2211], ["Rh", "1a", 0, 0, 0], ["As", "1e", 0.5, 0.5, 0], ["Te", "1f", 0, 0.5, 0.5], ["Te", "1g", 0.5, 0, 0.5]], "relaxed_in": "r²SCAN+rVV10", "starting_structure": "a calculated one from the Alexandria database"}, "ground_state": {"method": "r²SCAN+rVV10", "program": "our DFT code", "energy_above_hull_meV_per_atom": 64, "magnetic_order": "ferromagnetic", "kind_of_order_is_decided_in_this_method": false}, "notes_on_the_results": {"notes": ["Part of La 5d lies far down, among the s bands, which pull its lower mark down to −6.8 eV, and can pull its centre too, which comes out at −2.69 eV, so neither is given as a value.", "Within 1.5 eV of the Fermi level the density of states, per eV and atom and averaged over about 0.1 eV, is highest (1.62) at the upper end of that range. Unaveraged, it is under 0.002, as in a gap or a very light band, from about −1.22 to −0.82 eV.", "The remaining notes are on the crystal's structure and ground state.", "The magnetic order is undecided, since a rougher run with opposed spins, which are slight within the atomic spheres, ended near or below parallel spins and wasn't followed up. DFT often gives a metal weak moments that the real one lacks, so this one's may not be real."]}, "run_times": {"this_property": ["Our DFT code, r²SCAN+rVV10 single point with density of states, 2 runs (8 atoms, 1,215-point k-mesh for the density of states, spin-polarised): 1.7 min (200 k-points) and 2.3 min (672 k-points) on 16 vCPUs (AMD EPYC)."]}}